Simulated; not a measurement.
{"formula": "Ba2Ta2O7", "space_group": "Imma", "property": "effective masses", "method": {"name": "r²SCAN without spin–orbit coupling or phonons, as the bare bands' conductivity masses, averaged over each edge's carriers at 300 K", "program": "The DFT code and BoltzTraP2 26.3.1", "known_error": "In our tests against HSE06 with spin–orbit coupling, r²SCAN's mean masses were 8% off for the electrons of 12 semiconductors and 13% off for the holes of nine, which were mostly too light."}, "notes": ["A carrier's mass is the harmonic mean over directions.", "The distance to the next band is the least at one k-point, among the states within 0.1 eV of the edge.", "Spin–orbit coupling on its heavy atoms can change the masses markedly.", "Coordinates of k are in the reciprocal axes of the conventional cell.", "The remaining notes are on the crystal's structure and ground state.", "In a wide-gap oxide of Ti, V, Nb, Ta, Mo or W, the gap in r²SCAN is typically 0 to 15% below the measured edge of absorption, by our tests.", "With spin–orbit coupling a gap in r²SCAN is usually too narrow, so it needn't be nearer the real one than the gap without."], "values": {"electron_mass_mₑ": 0.76, "electron_masses_by_direction_mₑ": {"along b": 0.59, "along a": 0.8, "along c": 0.98}, "electron_density_of_states_mass_mₑ": 0.73, "effective_density_of_conduction_states_at_300_K_per_cm3": 1.6e+19, "conduction_bottom_at": "Γ", "distance_to_the_next_conduction_band_eV": 0.12, "hole_mass_mₑ": 2.3, "hole_masses_by_direction_mₑ": {"along c": 1.7, "along b": 1.8, "along a": 5.1}, "hole_density_of_states_mass_mₑ": 3.8, "effective_density_of_valence_states_at_300_K_per_cm3": 1.9e+20, "valence_top_at": "zone-boundary point k = (0.5, 0, 0.5)", "distance_to_the_next_valence_band_eV": 0.13}, "structure": {"cell": {"a": 7.647, "b": 10.698, "c": 7.971}, "sites": [["Ba", "4a", 0, 0, 0], ["Ba", "4c", 0.25, 0.25, 0.25], ["Ta", "4b", 0, 0, 0.5], ["Ta", "4d", 0.25, 0.25, 0.75], ["O", "4e", 0, 0.25, 0.8358], ["O", "8h", 0, 0.0906, 0.2901], ["O", "16j", 0.1895, 0.1187, 0.5821]], "relaxed_in": "r²SCAN", "starting_structure": "a calculated one from the Materials Project"}, "ground_state": {"method": "r²SCAN", "program": "dft", "energy_above_hull_meV_per_atom": 52, "magnetic_order": "none"}, "notes_on_the_results": {"notes": ["The remaining notes are on the crystal's structure and ground state.", "Another structure of this formula, one from the Materials Project in space group Cmcm, lies 38 meV per atom below the crystal."]}, "run_times": {"this_property": ["r²SCAN single point with band energies, 6 runs (22 atoms, 3×3×3 k-mesh): from 8 s (bands at 27 k-points) to 26 s (bands at 320 k-points) on 16 vCPUs (AMD EPYC), summing to 1.8 min.", "r²SCAN single point with band energies (22 atoms, 3×3×3 k-mesh, bands at 1 k-point): 8 s on 4 vCPUs (AMD EPYC).", "BoltzTraP2, band interpolation and Boltzmann transport (22 atoms, 11 bands, 525 irreducible k-points): 17 s on 4 vCPUs (AMD EPYC).", "Together these used 31 vCPU-minutes."]}}